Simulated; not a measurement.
{"formula": "Ni8Zn2As", "space_group": "Immm", "property": "Bader charges", "method": {"name": "r²SCAN, with Bader's analysis of the density", "program": "our DFT code", "known_error": "In our tests on over 100 crystals, our DFT code's and VASP's mean charges of an element differed by 0.01 e in the median, and by about 0.3 e at most, in perchlorates, where our DFT code's match a calculation with all the electrons."}, "notes": ["Sites are numbered by element in the order of the structure's list, and are given only where an element's atoms differ by 0.05 e or more.", "A Bader charge is not an oxidation state: in a salt it's usually smaller, and in an alloy it also counts how the atoms share the space.", "Our own script averages the atoms' charges, and gives any maximum of the density on a bond between two like atoms of a non-metal or metalloid to those atoms.", "Electrons between the atoms, as in an electride, count as an atom's unless the density has a maximum there."], "caution": "The crystal's structure or ground state is in some doubt; see the notes after the results.", "structure": {"cell": {"a": 4.052, "b": 5.183, "c": 12.128}, "sites": [["Ni", "4g", 0, 0.2575, 0], ["Ni", "4i", 0, 0, 0.1775], ["Ni", "8l", 0, 0.2408, 0.3516], ["Zn", "4j", 0.5, 0, 0.3191], ["As", "2b", 0, 0.5, 0.5]], "relaxed_in": "r²SCAN", "starting_structure": "a calculated one from the Alexandria database"}, "values": {"mean_charges_e": {"Ni": -0.04, "Zn": 0.25, "As": -0.15}, "charges_of_unlike_sites_e": {"Ni1": 0.01, "Ni2": -0.04, "Ni3": -0.07}, "mean_basin_volumes_Å3": {"Ni": 11.5, "Zn": 10.8, "As": 13.8}}, "ground_state": {"method": "r²SCAN", "program": "our DFT code", "energy_above_hull_meV_per_atom": 88, "magnetic_order": "antiferromagnetic", "kind_of_order_is_decided_in_this_method": false}, "notes_on_the_results": {"notes": ["The remaining notes are on the crystal's structure and ground state.", "The magnetic order is undecided, since the lowest states are too close to rank with confidence. DFT often gives a metal weak moments that the real one lacks, so this one's may not be real."]}, "run_times": {"this_property": ["Our DFT code, r²SCAN single point with Bader charges (22 atoms, 384 k-points, spin-polarised): 2.2 min on 16 vCPUs (Intel Xeon)."]}}